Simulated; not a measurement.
{"series": "Ti(CH3)Cl3* + H* → Ti(CH3)Cl2* + HCl* on γ-TiAl(110)", "what_changes": "the layer that covers the face", "about": "These values are gathered from the members' own records, and the series may have further members that aren't given here. A pair of members is compared in the methods that have both. The methods disagree on it if two put it in opposite orders, each by more than any stated margin, and it's otherwise too close to tell if one is within that margin. Signs are counted likewise. A percentage is null where the mean size is within the margin. Agreement between methods doesn't show that they're right.", "quantities": [{"quantity": "the top above the reactants, in eV", "methods_and_checks": ["Plane-wave PAW DFT. rev-vdW-DF2 made the structures and vibrations, from starts that learned potentials proposed, and r²SCAN+rVV10, optB88-vdW and RPBE are single points on those structures. optB88-vdW is close kin to rev-vdW-DF2, so their agreement shows little. RPBE has no dispersion, so it binds large fragments too weakly, to the slab and to each other. A star marks what is adsorbed. Energies are electronic, with no zero-point energy unless they say so. PET-MAD ran with D3 dispersion. A covered cell keeps its whole layer, and no barrier to getting through that is counted. Against 15 barriers of small molecules on Ru, Rh, Ir and NiAl, derived from measurements (three are those of functionals that match molecular beams, one of them RPBE), the mean absolute error was 0.41 eV (46% of the mean size) in rev-vdW-DF2, 0.50 (55%) in r²SCAN+rVV10, 0.35 (39%) in optB88-vdW and 0.16 (18%) in RPBE. On average rev-vdW-DF2 put the 7 from the gas 0.56 eV (77%) too low, the 5 splittings on the surface 0.29 eV (31%) too low and the 3 recombinations 0.28 eV (22%) too high. In rev-vdW-DF2, 29 differences between them of over 0.2 eV (0.87 on average) were 58% off, and 86% had the right sign. So rev-vdW-DF2 missed our pass mark (0.2 eV and 25%, with differences under 50% off and 85% right in sign). RPBE met it. Trends between faces are barely tested. No measured case had a halogen, a precursor or a large ligand, or was on Mo or a silicide. That check is of clean faces. Among spectators only two values were checked, water's binding among O on Ru and CO's barrier to burning among O on Rh (with 0.44 of a layer, against the measured 0.5), and the mean absolute error was 0.18 eV (20% of the mean size) in rev-vdW-DF2, 0.33 (37%) in r²SCAN+rVV10, 0.18 (21%) in optB88-vdW and 0.27 (30%) in RPBE. These are too few for a pass."], "members": [{"member": "none", "rev-vdW-DF2": 2.23, "r²SCAN+rVV10": 2.43, "optB88-vdW": 2.28, "RPBE": 2.04}, {"member": "H*, 12 in the cell, or 8.8 a nm²", "note": "On the lowest proposed path DFT couldn't converge this step's saddle, so the barrier is only an estimate, which may be too high or too low. Its own record lists doubts.", "rev-vdW-DF2": 2.19, "r²SCAN+rVV10": 2.39, "optB88-vdW": 2.18, "RPBE": 1.93}], "agreement": {"margin": 0.05, "all methods but RPBE": {"on_each_member's_sign": {"agree": 2, "disagree": 0}, "on_each_pair's_order": {"agree": 0, "disagree": 0, "too_close_to_tell": 1}}, "all methods": {"on_each_member's_sign": {"agree": 2, "disagree": 0}, "on_each_pair's_order": {"agree": 0, "disagree": 0, "too_close_to_tell": 1}}, "r²SCAN+rVV10 against rev-vdW-DF2": {"on_each_member's_sign": {"agree": 2, "disagree": 0}, "on_each_pair's_order": {"agree": 0, "disagree": 0, "too_close_to_tell": 1}, "mean_difference": 0.2, "mean_absolute_difference_as_percent_of_the_mean_size": 9.0, "mean_absolute_difference_in_changes_between_members_as_percent_of_their_mean_size": null}, "optB88-vdW against rev-vdW-DF2": {"on_each_member's_sign": {"agree": 2, "disagree": 0}, "on_each_pair's_order": {"agree": 0, "disagree": 0, "too_close_to_tell": 1}, "mean_difference": 0.02, "mean_absolute_difference_as_percent_of_the_mean_size": 1.4, "mean_absolute_difference_in_changes_between_members_as_percent_of_their_mean_size": null}, "RPBE against rev-vdW-DF2": {"on_each_member's_sign": {"agree": 2, "disagree": 0}, "on_each_pair's_order": {"agree": 0, "disagree": 0, "too_close_to_tell": 1}, "mean_difference": -0.225, "mean_absolute_difference_as_percent_of_the_mean_size": 10.2, "mean_absolute_difference_in_changes_between_members_as_percent_of_their_mean_size": null}}}]}